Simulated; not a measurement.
{"formula": "Cs2PbUS4", "space_group": "P2/m", "property": "refractive index and optical absorption", "method": {"name": "r²SCAN+rVV10 by independent particles, moved to HSE06's gap, without excitons, local fields, phonons or spin–orbit coupling", "program": "dft", "known_error": "We have no test on magnets, and in our tests on 54 other crystals with direct gaps over 1.2 eV, it missed the refractive index measured below the gap by 3% on average."}, "notes": ["Spin–orbit coupling, which is left out, splits a partly filled f shell, and may change the gap and this spectrum markedly.", "The onsets share the error of HSE06's gap. We have no test on such magnets, and in our tests on four magnetic dioxides of actinides HSE06 missed the measured gap by 0.3 eV on average.", "The remaining notes are on the crystal's structure and ground state.", "A partly filled 5f shell has several states in r²SCAN, and a calculation can end in one that is up to 0.1 eV per atom above the lowest, with another gap and another ranking of the magnetic orders.", "The ground state's moments on uranium are the spins alone, without the orbital moments that spin–orbit coupling brings. The real moments on uranium, and their order, may be quite different, or they may vanish.", "r²SCAN puts the filled 5f levels of uranium too high and the empty ones too low, so the real gap may be much wider than r²SCAN's.", "r²SCAN+rVV10 can choose the wrong magnetic order, or give one to a crystal that really has none."], "caution": "Some of these results are doubtful; see the notes after them.", "structure": {"cell": {"a": 7.349, "b": 4.211, "c": 8.295, "beta": 106.66}, "sites": [["Cs", "1a", 0, 0, 0], ["Cs", "1e", 0.5, 0.5, 0], ["Pb", "1f", 0, 0.5, 0.5], ["U", "1g", 0.5, 0, 0.5], ["S", "2m", 0.2592, 0, 0.6881], ["S", "2n", 0.2916, 0.5, 0.3158]], "relaxed_in": "r²SCAN+rVV10", "starting_structure": "a calculated one from the Alexandria database"}, "values": {"refractive_index_at_long_wavelengths": 2.25, "electronic_permittivity": 5.07, "refractive_index_at_589_nm": 2.37, "refractive_index_at_589_nm_by_polarisation": {"nearly perpendicular to the ab plane": 2.23, "at 5° from a": 2.41, "along b": 2.45}, "birefringence_at_long_wavelengths": 0.156, "birefringence_at_589_nm": 0.227, "abbe_number": null, "onset_of_direct_absorption_at_1_per_μm_eV": 2.76, "onset_above_band_gap_eV": 0.34, "onset_of_direct_absorption_at_10_per_μm_eV": 3.03, "direct_absorption_at_589_nm_per_μm": 0, "efficiency_of_an_ideal_solar_cell_0.5_μm_thick_by_direct_absorption_percent": 8.2}, "ground_state": {"method": "r²SCAN+rVV10", "program": "dft", "energy_above_hull_meV_per_atom": 0, "magnetic_order": "antiferromagnetic", "kind_of_order_is_decided_in_this_method": false}, "notes_on_the_results": {"notes": ["Every transition is moved up by 1.56 eV, which makes the least direct gap 2.54 eV, as in HSE06. The band gap in HSE06 is 2.42 eV, and without phonons nothing is absorbed between the two.", "The transition across r²SCAN+rVV10's least direct gap is forbidden or nearly so: its Kane energy 2|p|²/m is under 0.01 eV. The first transition at that point whose mean Kane energy is 1 eV or more lies 2.67 eV higher.", "Some polarisation reaches 1 per μm at 2.57 eV, and at 3.38 eV all of them do, a spread of 0.80 eV. The first polarisation lies along b and the last at 15° from a, 90° apart. In between, the strongest absorption falls back to 1.5 per μm, at 2.72 eV.", "Up to 10 eV, the mean ε₂, smoothed by 0.1 eV, has peaks of 1.3 at 3.1 eV, 8.8 at 6.8 eV and 4.7 at 8.8 eV.", "The mean index rises by 0.1340 from 656 to 486 nm, for an Abbe number of 10.2, which doesn't count, since the crystal absorbs at or near those wavelengths.", "Sunlight (AM1.5G) offers 7.2 mA/cm² above the band gap of 2.42 eV, of which a film 500 nm thick on a mirror, with no reflection at its front, absorbs 4.3 by direct transitions. With only the radiative loss of a perfect absorber with that gap, a film's efficiency would be 8.2%. That is as uncertain as the absorption near the edge.", "The shift exceeds the gap that it corrects, so the strength of the absorption near the edge is uncertain. Where that absorption is strong, the index is uncertain too, even at long wavelengths. In a magnet one shift for all transitions is crude, and those within an ion's own shell, which colour many such crystals, are missing. With Pb and uranium, spin–orbit coupling could lower the edge by anything from almost nothing to about 1.2 eV, and no value from this spectrum is corrected for that. If p, d or f levels of Pb and uranium form a band edge, spin–orbit coupling mixes them, which can brighten a weak or forbidden transition, though not one that parity forbids, and can shrink the spread between polarisations. r²SCAN+rVV10 misplaces the f levels of uranium, so the transitions from or to them are unreliable.", "The remaining notes are on the crystal's structure and ground state.", "The magnetic order is undecided, since the lowest states are too close to rank with confidence.", "The gap depends on the order: in r²SCAN+rVV10 and on the same k-points, another state, with a net moment of 2.0 μB per formula unit, has a gap that is 0.05 eV narrower."]}, "run_times": {"this_property": ["HSE06 single point with band energies, 2 runs (16 atoms, 18 k-points, bands at 6 k-points, spin-polarised): 12 to 27 min each on 16 vCPUs.", "PBEsol+U single point, 2 runs (16 atoms, 6 k-points, spin-polarised): 24 s to 2.2 min each on 4 vCPUs (Intel Xeon).", "PBEsol+U search for the lowest filling of the orbitals (16 atoms, 6 k-points, spin-polarised, light settings): 7.2 min on 4 vCPUs (Intel Xeon).", "r²SCAN+rVV10 single point with independent-particle optics, 2 runs (16 atoms, 80 k-points, spin-polarised): 2.1 min (1 k-point for the optics, 50 empty bands) and 28 min (110 empty bands, k·p interpolation between the k-points) on 16 vCPUs (Intel Xeon).", "Together these used 19 vCPU-hours."]}}